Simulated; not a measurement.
{"formula": "Cr5GeB2", "space_group": "I4/mcm", "property": "Bader charges", "method": {"name": "r²SCAN, with Bader's analysis of the density", "program": "our DFT code", "known_error": "In our tests on over 100 crystals, our DFT code's and VASP's mean charges of an element differed by 0.01 e in the median, and by about 0.3 e at most, in perchlorates, where our DFT code's match a calculation with all the electrons."}, "notes": ["A Bader charge is not an oxidation state: in a salt it's usually smaller, and in an alloy it also counts how the atoms share the space.", "Our own script averages the atoms' charges, and gives any maximum of the density on a bond between two like atoms of a non-metal or metalloid to those atoms.", "Electrons between the atoms, as in an electride, count as an atom's unless the density has a maximum there.", "The remaining notes are on the crystal's structure and ground state.", "r²SCAN puts the magnetic metals Cr, Fe and Co too low in energy beside many of their compounds, so one that has been made can seem unstable, most of all where that element is among its competing phases.", "r²SCAN can give a metal moments that are too large, or that the real one lacks, and can choose the wrong order."], "structure": {"cell": {"a": 5.741, "c": 10.626}, "sites": [["Cr", "4c", 0, 0, 0], ["Cr", "16l", 0.1686, 0.6686, 0.1324], ["Ge", "4a", 0, 0, 0.25], ["B", "8h", 0.3821, 0.8821, 0]], "relaxed_in": "r²SCAN", "starting_structure": "a calculated one, made by putting other elements into a structure from the Materials Project or the Crystallography Open Database and relaxing it with the learned potential PET-OMat"}, "values": {"mean_charges_e": {"Cr": 0.69, "Ge": -1.15, "B": -1.16}, "mean_basin_volumes_Å3": {"Cr": 10.3, "Ge": 16.8, "B": 9.7}}, "ground_state": {"method": "r²SCAN", "program": "our DFT code", "energy_above_hull_meV_per_atom": 39, "magnetic_order": "antiferromagnetic"}, "run_times": {"this_property": ["Our DFT code, r²SCAN single point with Bader charges (32 atoms, 294 k-points, spin-polarised): 60 s on 16 vCPUs (AMD EPYC)."]}}